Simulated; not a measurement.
{"formula": "Ti3In", "space_group": "P6_3/mmc", "property": "orbital make-up of the electronic states", "method": {"name": "r²SCAN, with Löwdin's projections of the states", "program": "our DFT code", "known_error": "In our tests on 61 crystals, our DFT code and VASP agreed within 0.05 eV on a centre and 1 point on a share nine times in ten, but another choice of orbitals often changes a share by 10 to 60% of itself, and typically moves a centre by 0.1 eV, or by 0.3 for an early metal's d and 0.7 for a metal's p."}, "notes": ["Our DFT code projects the states on free atoms' orbitals, made orthogonal by Löwdin's method, and our own script averages over energy, so counts and shares are approximate.", "A shell's centre is the mean energy of the middle 80% of its filled states, over all its element's atoms, and its marks are the means around their 10% and 90% points. Its count includes its share of the bonds, so a formally empty shell has one too.", "Energies are from the Fermi level, and states are counted down to −17 eV. A shell may have gaps between its marks, so its centre is a mean and needn't be a level. Weight in a distant band can pull a mark far out, and the centre too.", "Densities of states are of both spins, and are converged to about 5%, except beside narrow peaks and in dips. Those at the Fermi level are averaged over about 0.1 eV, so beside a steep edge they take in its tail.", "The rest of the states lies in shells that aren't named, such as most elements' outer s, or in no orbital, as between the atoms. Most metals' empty p shells aren't projected on, so their neighbours' counts and shares take in part of that weight.", "These states are calculated without spin–orbit coupling, which would split In 5p.", "The remaining notes are on the crystal's structure and ground state.", "A real form can lie above another if it is made at high pressure or temperature. DFT can also misrank two forms, as r²SCAN puts rutile above anatase, and hcp Co above bcc."], "caution": "The crystal's structure or ground state is in some doubt; see the notes after the results.", "structure": {"cell": {"a": 5.9, "c": 4.771}, "sites": [["Ti", "6h", 0.8345, 0.669, 0.25], ["In", "2c", "1/3", "2/3", 0.25]], "relaxed_in": "r²SCAN", "starting_structure": "a calculated one from the Materials Project"}, "values": {"filled_shells": {"Ti 3d": {"electrons_per_atom": 2.9, "centre_eV": -1.05, "lower_mark_eV": -3.0, "upper_mark_eV": -0.2}, "In 5s": {"electrons_per_atom": 1.2, "centre_eV": -6.18, "lower_mark_eV": -7.5, "upper_mark_eV": -3.4}, "In 5p": {"electrons_per_atom": 2.7, "centre_eV": -2.35, "lower_mark_eV": -4.4, "upper_mark_eV": -0.9}}, "states_at_the_fermi_level_per_eV_per_atom": 0.68, "mean_states_per_eV_per_atom_in_ranges_from_the_fermi_level": {"−1.5 to 0 eV": 1.18, "−0.3 to 0 eV": 1.38, "0 to 0.3 eV": 0.47, "0 to 1.5 eV": 1.06}, "shares_at_the_fermi_level_percent": {"Ti 3d": 91, "In 5p": 4, "the rest": 5}, "states_at_the_fermi_level_per_eV_per_atom_of_its_element": {"Ti 3d": 0.82, "In 5s": 0.007, "In 5p": 0.11}}, "ground_state": {"method": "r²SCAN", "program": "our DFT code", "energy_above_hull_meV_per_atom": 20, "magnetic_order": "none"}, "notes_on_the_results": {"notes": ["Within 1.5 eV of the Fermi level the density of states, per eV and atom and averaged over about 0.1 eV, is highest (2.41) at −0.40 eV. It stays above half of that from −0.58 to −0.08 eV. Within 1.5 eV of the Fermi level it is lowest (0.42) at +0.15 eV.", "The remaining notes are on the crystal's structure and ground state.", "The crystal lies 20 meV per atom above another structure of this formula, one from the Materials Project in space group I4/mmm."]}, "run_times": {"this_property": ["Our DFT code, r²SCAN single point with density of states (8 atoms, 392 k-points, 2,366-point k-mesh for the density of states): 25 s on 4 vCPUs (AMD EPYC)."]}}